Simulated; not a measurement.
{"material": "amorphous SiO₂/largely crystalline HfO₂ with an oxide layer of 75% U and 25% Te", "family": "dipole layers between amorphous silica and largely crystalline hafnia", "design": {"dopant": "Te", "codopant": "U", "share": 75}, "added_cations_1e14_per_cm2": {"Te": 1.81, "U": 5.44}, "method": "Learned potentials made this structure. NEP89 quenched the two films, and PET-MAD relaxed them, and then, with every mass set to 25 u, melted the middle of the stack at 5000 K, held it at 3200 K for 4.5 ps, cooled it to 1400 K in 9 ps and then to 100 K, and relaxed it. r²SCAN at 500 eV (PAW, Γ point, dipole correction) then relaxed it for up to 12 steps, towards 0.12 eV/Å. Atoms tagged 0 stayed where the potentials put them, and those tagged 2 moved as one body. The undoped stacks' and crystalline oxides' values were calculated beforehand in the DFT code, with the same PAW files. A threshold shift is the vacuum step of a blank, which is the same stack with a layer of HfO₂, less this stack's.", "check_against_measurements": "This method missed its check: for six elements, differences between mean shifts were 0.32 V off, where 0.25 was allowed and predicting no change gives 0.44. That supports a large change's direction, and not its size. The other quantities are unchecked. No measured shift was compared for Te. No measured shift was compared for U.", "limits": "There is no silicon channel, gate metal or fixed charge, and the layer was put at the interface by hand. The potentials have no explicit long-range electrostatics. PET-MAD's energies favour large dipoles more than r²SCAN's do, so it probably exaggerates differences between layers. The slab's free faces can set its gap. The melt's height is fixed by an assumed volume for each oxide, which the added thickness mostly repeats.", "note": "This is one small glass. Its step scatters from glass to glass by 0.6 to 1.2 V, depending on the layer, so only the mean of many is a prediction. A state's shares are as the DFT code divides it among the atoms, and another division would give other shares.", "zero_of_the_shifts": "The blank only adds HfO₂ to HfO₂, which should shift nothing, yet its vacuum step lies 0.26 ± 0.05 V from that of the stack with no layer, for an unknown cause. So the zero of these shifts is unsure by about that much, and those from the blank were mostly more negative than the measured ones.", "threshold_shift_of_all_cells_V": {"mean": -0.305, "standard_error": 0.071, "cells": 121, "mean_from_the_stack_with_no_layer": -0.029}, "r2SCAN": {"vacuum_step_hafnia_less_silica_eV": -0.079, "slab_gap_eV": 1.868, "highest_filled_state_shares": {"Si": 0.0, "O": 0.9, "Hf": 0.05, "U": 0.04, "Te": 0.01}, "lowest_empty_state_shares": {"Si": 0.0, "O": 0.11, "Hf": 0.0, "U": 0.88, "Te": 0.0}, "threshold_shift_V": -0.318, "largest_force_left_eV_per_angstrom": 0.135, "dopants": {"Te": {"effective_coordination_number": 3.34, "oxygen_bond_angstrom": 1.927, "share_of_its_oxygens_on_Si": 0.57, "share_of_its_oxygens_on_Hf": 0.43}, "U": {"effective_coordination_number": 4.82, "oxygen_bond_angstrom": 2.043, "share_of_its_oxygens_on_Si": 0.31, "share_of_its_oxygens_on_Hf": 0.55}}, "Si_O_Si_bridges": 40, "oxygens_on_one_Si": 16, "O_O_bonds": 0}, "structure_from_the_learned_potentials": {"cell_angstrom": [10.5, 10.5, 31.0], "elements": "Si O O Si Si Si Si O O Si Si O Si O O O O O O Si O O Si O O O O Si O Si O Si O O O O O O Si O O O Si O Si O Si Si O Si O Si Si O O Si O O O O O O O Si O Si O O O O O O O O O O Hf O O O O O O Hf Hf O Hf Hf Hf Hf O Hf O O Hf Hf Hf O O O O O O Hf Hf O O O O O O O Hf O O Hf O O O O O Hf O Hf O O O O O O O Hf O Hf O Hf Hf O O O Hf O Hf Hf O U O Te O O U O O U O O U O O O O U O O O O O Te O O O O O U", "tags": "111001111100101010001101100110101000101010111000011100101001101101110101111211211211111112111211211121221121112122111221211122121221121121112211111111111111111111111111111111", "positions_angstrom": [[8.709, 9.942, 16.473], [4.559, 4.776, 10.409], [3.366, 9.063, 11.992], [3.596, 3.694, 6.479], [5.059, 10.08, 8.299], [9.159, 3.981, 11.925], [3.625, 5.913, 11.034], [8.892, 0.104, 12.03], [8.195, 8.404, 16.461], [1.914, 9.755, 12.334], [6.963, 6.134, 8.066], [6.933, 4.547, 8.357], [9.669, 9.617, 10.957], [4.485, 0.013, 5.088], [6.136, 3.758, 13.199], [4.47, 0.942, 7.603], [2.044, 0.802, 11.959], [0.477, 1.61, 7.746], [4.698, 9.013, 7.151], [1.615, 8.083, 6.938], [2.54, 2.44, 18.705], [10.344, 5.903, 9.183], [4.222, 6.594, 6.432], [2.09, 3.175, 12.937], [8.09, 3.608, 10.709], [10.227, 4.294, 7.088], [6.672, 10.283, 8.465], [4.452, 8.775, 10.842], [3.287, 2.546, 10.476], [5.058, 1.201, 6.085], [1.154, 6.583, 13.191], [3.952, 9.093, 5.687], [9.929, 10.416, 9.567], [4.401, 7.62, 5.151], [2.312, 8.982, 5.728], [0.42, 6.954, 6.865], [2.449, 3.136, 15.796], [8.428, 6.353, 7.364], [4.365, 3.385, 9.59], [5.656, 6.439, 7.174], [0.637, 9.161, 11.519], [4.059, 3.789, 8.026], [2.957, 2.145, 12.037], [6.047, 8.871, 11.189], [7.266, 3.264, 9.341], [4.502, 2.638, 5.635], [7.608, 0.792, 7.566], [0.862, 3.185, 7.563], [8.03, 2.126, 8.438], [7.159, 7.72, 10.764], [8.806, 5.347, 12.732], [0.852, 4.922, 10.003], [9.959, 5.845, 7.604], [2.048, 3.235, 6.463], [8.648, 8.353, 10.724], [10.395, 0.1, 8.0], [6.867, 7.152, 9.297], [1.39, 3.783, 8.99], [3.802, 5.15, 5.83], [4.241, 9.827, 9.644], [6.876, 1.279, 13.421], [8.996, 0.065, 7.137], [4.376, 1.818, 12.753], [6.794, 1.242, 18.303], [0.916, 9.347, 7.738], [5.638, 2.254, 13.682], [5.805, 2.641, 9.695], [9.57, 2.864, 13.05], [6.688, 1.162, 6.25], [2.093, 5.735, 10.613], [2.917, 7.122, 7.346], [6.778, 6.508, 11.776], [9.025, 7.49, 22.122], [1.452, 3.18, 21.017], [4.526, 7.018, 17.516], [6.698, 0.201, 25.912], [9.181, 6.312, 19.659], [9.224, 2.335, 21.197], [8.627, 5.977, 24.272], [8.161, 5.953, 15.223], [7.3, 2.789, 18.181], [9.892, 3.937, 23.53], [0.842, 1.139, 14.781], [1.099, 6.847, 17.136], [4.335, 8.415, 21.064], [4.4, 4.138, 17.839], [2.686, 1.379, 20.479], [5.773, 5.204, 21.393], [0.094, 2.29, 22.559], [5.225, 5.777, 24.781], [0.925, 8.596, 21.233], [5.581, 2.098, 22.974], [2.273, 8.492, 17.036], [3.538, 9.369, 24.74], [7.322, 9.396, 20.486], [10.271, 5.899, 22.922], [7.564, 7.555, 23.565], [9.217, 9.94, 21.111], [5.533, 9.056, 16.576], [1.791, 5.276, 18.479], [6.61, 4.779, 25.755], [0.01, 4.79, 14.915], [0.33, 7.478, 24.035], [5.458, 9.82, 24.721], [9.728, 6.706, 14.058], [6.351, 8.411, 21.924], [7.371, 2.644, 23.822], [6.304, 5.956, 23.096], [7.111, 5.753, 17.641], [3.714, 7.336, 22.582], [1.949, 2.44, 23.656], [3.769, 4.784, 20.905], [2.702, 0.512, 23.484], [6.023, 7.848, 24.891], [2.389, 5.962, 15.688], [3.79, 5.78, 19.017], [3.856, 2.21, 21.841], [6.343, 0.233, 23.104], [4.583, 4.064, 23.758], [10.232, 10.088, 17.004], [3.471, 6.509, 25.283], [2.837, 4.02, 22.605], [5.353, 6.577, 20.077], [1.356, 9.858, 15.803], [8.506, 9.235, 24.183], [9.85, 0.769, 23.627], [6.17, 7.565, 14.306], [8.862, 2.364, 25.861], [0.329, 1.016, 19.262], [1.798, 5.603, 23.249], [4.418, 1.255, 24.308], [0.835, 3.574, 18.946], [3.179, 7.741, 19.487], [8.14, 0.893, 24.742], [0.064, 4.212, 11.173], [10.14, 9.23, 22.932], [8.264, 4.02, 24.956], [5.55, 5.352, 15.335], [7.65, 5.191, 20.58], [6.191, 3.214, 21.292], [2.421, 7.636, 24.039], [1.416, 9.567, 23.787], [7.867, 3.131, 20.147], [3.945, 9.222, 18.009], [8.92, 8.322, 13.441], [3.86, 2.41, 16.908], [0.224, 7.779, 18.829], [7.697, 9.956, 13.411], [3.66, 10.165, 21.851], [4.143, 7.28, 10.36], [0.46, 9.688, 19.747], [1.275, 0.686, 21.721], [0.061, 3.226, 17.052], [6.426, 7.345, 16.767], [0.303, 7.764, 15.553], [3.005, 0.364, 16.568], [0.602, 2.993, 14.537], [0.006, 5.693, 20.939], [9.365, 4.148, 19.104], [2.696, 10.248, 19.298], [8.041, 7.989, 19.363], [6.322, 5.75, 13.661], [7.142, 0.946, 19.874], [5.449, 9.297, 19.482], [8.235, 3.07, 15.596], [8.682, 0.047, 14.955], [7.694, 0.253, 17.422], [2.723, 6.944, 14.113], [5.143, 2.281, 15.245], [9.712, 5.94, 17.513], [1.8, 9.391, 13.908], [3.868, 5.931, 12.688], [5.196, 1.123, 18.006], [8.737, 4.369, 16.732]]}, "structure_after_r2SCAN": {"cell_angstrom": [10.5, 10.5, 31.0], "elements": "Si O O Si Si Si Si O O Si Si O Si O O O O O O Si O O Si O O O O Si O Si O Si O O O O O O Si O O O Si O Si O Si Si O Si O Si Si O O Si O O O O O O O Si O Si O O O O O O O O O O Hf O O O O O O Hf Hf O Hf Hf Hf Hf O Hf O O Hf Hf Hf O O O O O O Hf Hf O O O O O O O Hf O O Hf O O O O O Hf O Hf O O O O O O O Hf O Hf O Hf Hf O O O Hf O Hf Hf O U O Te O O U O O U O O U O O O O U O O O O O Te O O O O O U", "tags": "111001111100101010001101100110101000101010111000011100101001101101110101111211211211111112111211211121221121112122111221211122121221121121112211111111111111111111111111111111", "positions_angstrom": [[8.746, 9.932, 16.347], [4.64, 4.804, 10.363], [3.367, 9.08, 11.969], [3.596, 3.694, 6.479], [5.059, 10.08, 8.299], [9.194, 3.942, 11.879], [3.684, 5.916, 10.988], [8.879, 0.064, 11.991], [8.228, 8.404, 16.39], [1.9, 9.774, 12.247], [6.963, 6.134, 8.066], [6.933, 4.547, 8.357], [9.67, 9.61, 10.908], [4.485, 0.013, 5.088], [6.046, 3.673, 13.033], [4.47, 0.942, 7.603], [2.01, 0.808, 11.824], [0.477, 1.61, 7.746], [4.698, 9.013, 7.151], [1.615, 8.083, 6.938], [2.453, 2.523, 18.551], [10.36, 5.921, 9.174], [4.222, 6.594, 6.432], [2.089, 3.136, 12.932], [8.142, 3.6, 10.66], [10.227, 4.294, 7.088], [6.672, 10.283, 8.465], [4.473, 8.8, 10.835], [3.305, 2.608, 10.482], [5.058, 1.201, 6.085], [1.205, 6.656, 13.065], [3.952, 9.093, 5.687], [9.932, 10.459, 9.56], [4.401, 7.62, 5.151], [2.312, 8.982, 5.728], [0.42, 6.954, 6.865], [2.458, 3.167, 15.684], [8.428, 6.353, 7.364], [4.395, 3.4, 9.579], [5.656, 6.439, 7.174], [0.636, 9.138, 11.446], [4.059, 3.789, 8.026], [2.945, 2.125, 12.004], [6.074, 8.902, 11.173], [7.272, 3.261, 9.323], [4.502, 2.638, 5.635], [7.608, 0.792, 7.566], [0.862, 3.185, 7.563], [8.03, 2.126, 8.438], [7.171, 7.748, 10.716], [8.708, 5.235, 12.755], [0.887, 4.955, 9.982], [9.959, 5.845, 7.604], [2.048, 3.235, 6.463], [8.665, 8.351, 10.624], [10.395, 0.1, 8.0], [6.84, 7.176, 9.268], [1.39, 3.783, 8.99], [3.802, 5.15, 5.83], [4.238, 9.844, 9.642], [6.914, 1.268, 13.354], [8.996, 0.065, 7.137], [4.34, 1.687, 12.722], [6.786, 1.212, 18.107], [0.916, 9.347, 7.738], [5.618, 2.178, 13.603], [5.82, 2.634, 9.696], [9.651, 2.799, 12.937], [6.688, 1.162, 6.25], [2.163, 5.75, 10.536], [2.917, 7.122, 7.346], [6.792, 6.534, 11.731], [9.168, 7.141, 21.813], [1.56, 3.057, 20.915], [4.688, 6.898, 17.336], [6.828, -0.037, 25.696], [9.116, 6.255, 19.558], [9.41, 2.289, 20.953], [8.758, 5.74, 24.055], [8.181, 6.024, 15.17], [7.267, 2.769, 17.998], [10.022, 3.699, 23.314], [0.792, 1.168, 14.796], [1.192, 6.78, 16.993], [4.515, 8.181, 20.95], [4.505, 4.014, 17.654], [2.723, 1.328, 20.197], [5.822, 5.001, 21.253], [0.218, 2.049, 22.38], [5.356, 5.54, 24.565], [1.007, 8.414, 21.082], [5.693, 1.873, 22.772], [2.35, 8.48, 16.88], [3.669, 9.131, 24.523], [7.413, 9.361, 20.391], [10.407, 5.649, 22.691], [7.695, 7.318, 23.349], [9.323, 9.817, 21.022], [5.608, 9.018, 16.517], [1.965, 5.295, 18.314], [6.741, 4.541, 25.539], [0.083, 4.85, 14.79], [0.461, 7.24, 23.819], [5.588, 9.582, 24.505], [9.806, 6.732, 13.971], [6.526, 8.182, 21.753], [7.502, 2.406, 23.606], [6.471, 5.705, 22.916], [7.362, 5.772, 17.678], [3.926, 6.994, 22.416], [2.08, 2.203, 23.44], [3.848, 4.573, 20.682], [2.833, 0.274, 23.268], [6.154, 7.61, 24.675], [2.498, 5.967, 15.497], [3.949, 5.645, 18.841], [3.964, 1.952, 21.611], [6.474, -0.005, 22.888], [4.714, 3.826, 23.542], [10.243, 10.055, 16.95], [3.602, 6.271, 25.067], [2.965, 3.785, 22.438], [5.495, 6.385, 19.919], [1.351, 9.845, 15.714], [8.637, 8.997, 23.967], [9.981, 0.531, 23.41], [6.093, 7.454, 14.306], [8.993, 2.127, 25.645], [0.428, 0.862, 19.185], [1.929, 5.366, 23.033], [4.549, 1.017, 24.092], [0.844, 3.834, 19.092], [3.344, 7.62, 19.333], [8.271, 0.655, 24.526], [0.097, 4.356, 11.212], [10.288, 9.003, 22.75], [8.395, 3.782, 24.74], [5.814, 5.162, 15.252], [7.729, 5.03, 20.491], [6.281, 3.03, 21.124], [2.552, 7.398, 23.823], [1.547, 9.33, 23.571], [7.941, 2.983, 19.993], [4.061, 9.072, 17.934], [8.843, 8.226, 13.292], [3.814, 2.33, 16.798], [0.415, 7.723, 18.707], [7.694, 9.941, 13.36], [3.819, 9.85, 21.747], [4.194, 7.302, 10.36], [0.528, 9.544, 19.583], [1.442, 0.511, 21.516], [0.069, 3.313, 16.922], [6.508, 7.249, 16.455], [0.326, 7.761, 15.442], [2.991, 0.424, 16.399], [0.58, 3.012, 14.526], [0.172, 5.343, 20.559], [9.309, 4.064, 18.895], [2.768, 10.164, 19.106], [8.242, 8.053, 19.242], [6.469, 5.61, 13.534], [7.267, 0.868, 19.641], [5.558, 9.189, 19.396], [8.491, 3.131, 15.332], [8.841, -0.042, 14.798], [7.663, 0.331, 17.111], [2.79, 6.991, 13.966], [5.18, 2.236, 15.168], [9.893, 5.923, 17.496], [1.76, 9.449, 13.818], [3.903, 5.891, 12.649], [5.172, 1.052, 17.949], [8.735, 4.315, 16.714]]}, "run_times": ["melt and quench of 2 cells with the learned potential PET-MAD, 64 runs (174 atoms): 2,227 to 6,177 s each on 4 vCPUs (AMD EPYC, Intel Xeon).", "r²SCAN relaxation, 127 runs (174 atoms): 573 to 6,241 s each on 16 vCPUs (AMD EPYC, Intel Xeon).", "HSE06 single point, 4 runs (174 atoms): 844 to 1,177 s each on 16 vCPUs (AMD EPYC)."]}